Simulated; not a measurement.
{"step": "MoOBr3* → MoBr3* + O*", "face": "Mo(110)", "about": "Part of a network of reactions for the thermal atomic layer deposition of Mo on itself. The slab was cut from the crystal at rev-vdW-DF2's lattice (a = 3.149 Å), and is 6.7 Å thick, with its lowest 50% of atoms held. In rev-vdW-DF2's tests of this slab with Cl, CO and an adatom, a finer k-mesh than the energies' moved an energy of adsorption by up to 0.03 eV (1.5%), a wider cell (where the site was the same) by 0.02 eV (0.8%), and more held layers by 0.02 eV (0.9%), where the percentages are of those energies' mean size. ", "method": "Plane-wave PAW DFT in our DFT code. rev-vdW-DF2 made the structures and vibrations, from starts that learned potentials proposed, and r²SCAN+rVV10, optB88-vdW and RPBE are single points on those structures. optB88-vdW is close kin to rev-vdW-DF2, so their agreement shows little, and RPBE has no dispersion, so it binds large fragments too weakly. A star marks what is adsorbed. Each fragment is alone in its cell on a clean face, where a film that grows is crowded and rough. Energies are electronic, with no zero-point energy unless they say so. The slab is Mo64, with its lowest 32 atoms held, in a cell of 1.12 nm² by 22.5 Å, with a dipole correction. Its k-mesh is 2×2 shifted for structures and 3×3 for energies, which are extrapolated from a Gaussian smearing of 0.2 eV. Each energy had a search for lower electronic states. rev-vdW-DF2's also tested for a magnet, and the other methods have spin only where it found one. Wavenumbers are with the slab held still, so by the reduced mass the stretch of a bond to one of its atoms is too low, by up to about half where that atom is much the lighter. Reactants and products are each at their lowest found, and apart, from runs that aren't among those timed here. Atoms count as bonded within 1.22 times the sum of their covalent radii plus 0.1 Å, and hollows of different stacking aren't told apart.", "search": "The learned potential PET-MAD began 18 scans and 40 guesses with the bonds half made, and refined the lowest, which it also tried at 24 other places. Another learned potential climbed from 32 copies of the lowest tops. DFT tried 3 of the lowest paths, and a lower one may exist. Moves between sites and conformers are taken to be faster than the step. One calculator jumped between all these structures, which is the likely cause of any warning on its trajectory's energy.", "known_errors": ["Against 15 barriers of small molecules on Ru, Rh, Ir and NiAl, derived from measurements (three are those of functionals that match molecular beams, one of them RPBE), the mean absolute error was 0.41 eV (46% of the mean size) in rev-vdW-DF2, 0.50 (55%) in r²SCAN+rVV10, 0.35 (39%) in optB88-vdW and 0.16 (18%) in RPBE. On average rev-vdW-DF2 put the 7 from the gas 0.56 eV (77%) too low, the 5 splittings on the surface 0.29 eV (31%) too low and the 3 recombinations 0.28 eV (22%) too high. In rev-vdW-DF2, 29 differences between them of over 0.2 eV (0.87 on average) were 58% off, and 86% had the right sign. So rev-vdW-DF2 missed our pass mark (0.2 eV and 25%, with differences under 50% off and 85% right in sign). RPBE met it. Trends between faces are barely tested. No measured case had a halogen, a precursor or a large ligand, or was on Mo or a silicide.", "In all 26 whole reactions that were checked against tabulated enthalpies (of metal halides, carbonyls and RuO₄), all four methods put the way from the gaseous precursor to the film too far uphill, by a mean 1.6 to 1.9 eV a molecule (47% to 57% of the mean size). Their spread doesn't show this error, and how it's shared among the steps is unknown.", "A random 162 steps were searched again on PET-MAD alone, about three times as hard and from another seed. In rev-vdW-DF2 its top was over 0.1 eV lower (about 14% of a typical barrier) in 24, and that much higher in 11. Only 10 of the lower ones were converged saddles that lead to the products, and those were at most 0.5 eV lower.", "As a test of the program alone, VASP made r²SCAN+rVV10 single points on the same structures for 1099 steps of smaller fragments without spin. Its barriers differed from our DFT code's by a mean 0.004 eV (0.6% of their mean size), and by at most 0.03."], "outcome": "The top is a saddle that was converged on DFT's forces, with a negative curvature along its mode. DFT relaxations from its two sides gave the structures before and after it. Those could stop at 0.05 eV/Å, so either may be a shelf and no true minimum.", "top_above_the_reactants_eV": {"rev-vdW-DF2": 0.67, "r²SCAN+rVV10": 0.72, "optB88-vdW": 0.65, "RPBE": 0.64, "range": "0.08 eV, 12% of their mean size (0.07 eV without RPBE)"}, "rates": {"about": "By transition-state theory, at kT/h over the highest in free energy of the top and the two sides, with no tunnelling, diffusion or count of equivalent paths. Where two fragments meet, a constant is per site, and is to be multiplied by both coverages. The adsorbate's atoms vibrate harmonically on a rigid slab, with imaginary modes and those under 50 cm⁻¹ raised to that, which understates the entropy of what is loosely bound.", "°C": [200, 300, 400], "forward": {"rev-vdW-DF2_zero_point_change_to_the_top_eV": -0.01, "rev-vdW-DF2_prefactor_over_the_top_at_300_°C_per_s": "3.0e+12", "log10_rate_constant_per_s": {"rev-vdW-DF2": [5.5, 6.7, 7.6], "r²SCAN+rVV10": [4.9, 6.3, 7.2], "optB88-vdW": [5.7, 6.9, 7.7], "RPBE": [5.8, 7.0, 7.8], "range": [0.9, 0.7, 0.6], "range_without_RPBE": [0.8, 0.6, 0.5]}}}, "in_rev-vdW-DF2": {"apart": {"MoOBr3*": "Mo to 4 Mo; Br to 2 Mo; Br to 3 Mo (×2); O to 3 Mo", "O*": "O to 3 Mo"}, "along_the_path": {"before": {"eV_against_the_top_on_the_structures_mesh": -0.16, "parting_Mo1–O5_Å": 2.21, "bonded": "Mo to 4 Mo; Br to 3 Mo (×2); Br to 1 Mo; O to 3 Mo"}, "top": {"eV_against_the_top_on_the_structures_mesh": 0.0, "parting_Mo1–O5_Å": 2.79, "bonded": "Mo to 3 Mo; Br to 3 Mo (×2); Br to 2 Mo; O to 3 Mo"}, "after": {"eV_against_the_top_on_the_structures_mesh": -1.62, "parting_Mo1–O5_Å": 3.53, "bonded": "Mo to 4 Mo; Br to 3 Mo (×3); O to 3 Mo"}}, "at_the_top": {"bonds_to_the_slab_Å": {"Mo1–Mo(s)": [2.4, 2.54, 2.96], "Br2–Mo(s)": [2.71, 2.78, 2.82], "Br3–Mo(s)": [2.74, 2.74, 3.08], "Br4–Mo(s)": [2.63, 3.0], "O5–Mo(s)": [2.02, 2.11, 2.12]}, "own_bonds_Å": {"Mo1–Br2": 2.77, "Mo1–Br3": 2.72, "Mo1–Br4": 2.61}, "bader_charge_e": -2.06, "bader_charges_e": {"Mo1": 0.56, "Br2": -0.52, "Br3": -0.5, "Br4": -0.5, "O5": -1.1}, "work_function_eV": {"clean": 4.84, "with_it": 4.28}, "d_band_centre_of_the_bonded_atoms_when_clean_eV": -0.21, "largest_move_of_a_slab_atom_Å": 0.16, "wavenumbers_cm-1": "43i 37 50 70 89 92 116 122 140 172 185 189 226 360 481", "structure_Å": "Mo1 0.00 0.00 2.04; Br2 -2.44 1.30 2.24; Br3 2.60 -0.75 2.34; Br4 -1.35 -2.18 2.50; O5 1.73 2.06 1.28; Mo(s) -0.27 -2.23 0.11; Mo(s) -1.21 0.39 0.01; Mo(s) 1.55 0.34 0.05; Mo(s) -3.98 0.41 0.06; Mo(s) -2.18 2.98 0.05; Mo(s) 4.35 0.29 0.03; Mo(s) 2.46 -2.23 0.03; Mo(s) -3.05 -2.16 0.02; Mo(s) 3.26 2.89 0.09; Mo(s) 0.50 3.04 0.01"}}, "notes": ["MoBr3* has no energy, as it relaxed to MoBr* + 2 Br*.", "Past the top further bonds part, to give MoBr* + 2 Br* + O*, so the path doesn't end at the equation's products, and any backward rate follows only from detailed balance."], "run_times": ["a search for a fragment's poses with the learned potential PET-MAD (69 atoms): 373 s on 16 vCPUs (AMD EPYC).", "a search for a step's saddles with the learned potential PET-MAD (69 atoms): 1,431 s on 16 vCPUs (AMD EPYC).", "rev-vdW-DF2 search for a saddle and its ends in our DFT code, with the learned potential PET-MAD choosing the steps, 2 runs (69 atoms): 931 to 1,824 s each on 16 vCPUs (AMD EPYC).", "rev-vdW-DF2 relaxation of a slab in our DFT code (64 atoms): 29 s on 16 vCPUs (AMD EPYC).", "rev-vdW-DF2 single point on a slab in our DFT code, with a search for lower electronic states, 3 runs (64 to 69 atoms): 19 to 375 s each on 16 vCPUs (AMD EPYC).", "r²SCAN+rVV10 single point on a slab in our DFT code, with a search for lower electronic states, 2 runs (64 to 69 atoms): 123 to 174 s each on 16 vCPUs (AMD EPYC).", "optB88-vdW single point on a slab in our DFT code, with a search for lower electronic states, 2 runs (64 to 69 atoms): 37 to 53 s each on 16 vCPUs (AMD EPYC).", "RPBE single point on a slab in our DFT code, with a search for lower electronic states, 2 runs (64 to 69 atoms): 32 to 52 s each on 16 vCPUs (AMD EPYC).", "searches for saddles and their ends with a learned potential, and not DFT (69 atoms): 16 s on one shared H100.", "rev-vdW-DF2 force constants of an adsorbate by finite differences in our DFT code (69 atoms): 430 s on 16 vCPUs (AMD EPYC)."]}